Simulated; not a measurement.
{"formula": "YMgZn17", "space_group": "R3m", "property": "Bader charges", "method": {"name": "r²SCAN, with Bader's analysis of the density", "program": "our DFT code", "known_error": "In our tests on over 100 crystals, our DFT code's and VASP's mean charges of an element differed by 0.01 e in the median, and by about 0.3 e at most, in perchlorates, where our DFT code's match a calculation with all the electrons."}, "notes": ["Sites are numbered by element in the order of the structure's list, and are given only where an element's atoms differ by 0.05 e or more.", "A Bader charge is not an oxidation state: in a salt it's usually smaller, and in an alloy it also counts how the atoms share the space.", "Our own script averages the atoms' charges, and gives any maximum of the density on a bond between two like atoms of a non-metal or metalloid to those atoms.", "Electrons between the atoms, as in an electride, count as an atom's unless the density has a maximum there."], "structure": {"cell": {"a": 8.815, "c": 13.008}, "sites": [["Y", "3a", 0, 0, -0.0001], ["Mg", "3a", 0, 0, 0.297], ["Zn", "3a", 0, 0, 0.5591], ["Zn", "3a", 0, 0, 0.7611], ["Zn", "9b", 0.1641, 0.8359, 0.1486], ["Zn", "9b", 0.1699, 0.8301, 0.5001], ["Zn", "9b", 0.1704, 0.8296, 0.8414], ["Zn", "18c", 0.0345, 0.3628, 0.33]], "relaxed_in": "r²SCAN", "starting_structure": "a calculated one from the Alexandria database"}, "values": {"mean_charges_e": {"Y": 1.6, "Mg": 1.59, "Zn": -0.19}, "charges_of_unlike_sites_e": {"Zn1": -0.04, "Zn2": -0.11, "Zn3": -0.23, "Zn4": -0.14, "Zn5": -0.26, "Zn6": -0.19}, "mean_basin_volumes_Å3": {"Y": 16.2, "Mg": 7.3, "Zn": 15.8}}, "ground_state": {"method": "r²SCAN", "program": "our DFT code", "energy_above_hull_meV_per_atom": 22, "magnetic_order": "none"}, "run_times": {"this_property": ["Our DFT code, r²SCAN single point with Bader charges (19 atoms, 400 k-points): 39 s on 16 vCPUs (AMD EPYC)."]}}